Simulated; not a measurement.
{"material": "amorphous InGaZnO₄", "defect": "S in place of O", "method": "These results are calculated by density functional theory, in the hybrid HSE06 unless a key names another functional. The film is modelled by 6 periodic cells, with no surface, which were chosen from 8 for a low energy and a wide gap. First the learned potential PET-MAD-S 1.6 quenched them from the melt at about 60 K/ps, with springs to keep hot anions from pairing. r²SCAN then aged each by keeping whichever of over 100 local disturbances lowered it, and r²SCAN+rVV10 relaxed it to zero stress. Plain r²SCAN then relaxed its atoms once more. Each site is a random O atom of a cell. The film only relaxes about the defect, and isn't melted or annealed with it, so an impurity that was there during growth may be bonded otherwise. Our plane-wave PAW DFT code relaxed each charge at fixed volume and spin, first in r²SCAN (500 eV) from distorted starts and from the neighbouring charges' structures, and then in HSE06 (450 eV) from the best of those, at the k-point (¼, ¼, ¼), with Γ too for the band edges. Spin–orbit coupling and zero-point motion are left out. Charged cells have Kumagai and Oba's correction, and vertical levels that of Gake et al., both in our own code, with the film's dielectric constants from perturbation theory in r²SCAN, at Γ in one to three of its cells.", "known_error": "In our tests, mostly on vacancies, H and main-group guests in oxides and nitrides, a site's thermodynamic level in HSE06 moved by 0.05 eV in VASP at the same structures (root mean square), by 0.2 in a cell four times as large, and by 0.2 with 60% more starts, which moved a mean of six sites by 0.1. Most hardly moved, and a few by 1 eV or more. Those starts moved HSE06's vertical levels by 0.4 eV, and formation energies in both HSE06 and r²SCAN by 0.2, apart from two sites in Si₃N₄. Where we compared them, HSE06's gaps of such cells lay from about 1.5 eV under measured ones (SiO₂ and AlN) to about 1 over (Nb₂O₅), so whether a level near an edge is in a real film's gap isn't settled.", "check_against_measurements": "In HSE06, eleven vertical levels in amorphous oxides were 0.9 eV from measured absorption, photoemission and detrapping energies (root mean square), which misses our bar of 0.6, though an absorption also has the attraction that these leave out. The error in a change was 1.2 eV, against 2.1 for predicting none. HSE06's thermodynamic levels in two silicate glasses failed against redox potentials in melts: under 80% of pairs were in order, and changes were worse than predicting none. A melt compensates each charge and these cells don't, and the errors follow the defect's charge, by about 1 eV for each unit.", "definitions": "A level is the Fermi level at which two relaxed charges are equal in energy, whatever barrier lies between them. A vertical level keeps the atoms of its first charge, and has no attraction between electron and hole. Each method's edges are its own highest filled and lowest empty levels of the same cell with nothing added. They can be tail states, and they and the film's own traps can lie on the miscoordinated atoms that a fast quench leaves. U is the level at which a charge gains an electron less that at which it loses one. It is given only at sites where every carrier is on or beside the defect, so its mean needn't be the difference of the mean levels. A carrier counts as spread if under about half of it lies in a sphere of 15 atoms' volume. So small a cell can't hold a shallow, hydrogen-like state. A state with no unpaired electron is spin-restricted. Each method has its own state of each charge, which is the lowest that it found, except that one with a spread carrier has to be 0.7 eV lower to count, and one with a carrier trapped elsewhere 0.5 eV. Charges that weren't tried can be lower, as the film itself can trap further carriers. A bond is any contact within 0.45 Å of the covalent radii's sum that no third atom bridges at over 80°. Formation energies have the Fermi level at the method's own valence edge, and exchange atoms with orthorhombic S₈ and O₂ molecules. They leave out what the glass itself gained, where undoing the defect shows a gain.", "charges_tried": ["+2", "+1", "0", "−1"], "sites": 6, "levels": [{"charges": "+2/+1", "above_valence_edge_in_hse06_ev": {"mean": 2.37, "standard_deviation": 0.39, "sites": 6}, "below_conduction_edge_in_hse06_ev": {"mean": 0.32, "standard_deviation": 0.36, "sites": 6}, "above_valence_edge_by_site_in_hse06_ev": [2.29, 1.69, 2.79, 2.7, 2.38, 2.37], "above_valence_edge_where_all_carriers_are_on_or_beside_the_defect_in_hse06_ev": {"mean": 2.29, "standard_deviation": 0.37, "sites": 5}, "above_valence_edge_in_r2scan_ev": {"mean": 1.15, "standard_deviation": 0.36, "sites": 6}, "notes_on_hse06": ["At 1 of the 6 sites it lies above the conduction edge, so charge +1 is at best metastable.", "At 1 of the 6 sites a carrier lies mainly on the film's atoms beyond the defect's first neighbours at charge +1, in a trap that the film has anyway or that the defect made."]}, {"charges": "+1/0", "above_valence_edge_in_hse06_ev": {"mean": 0.74, "standard_deviation": 0.21, "sites": 6}, "below_conduction_edge_in_hse06_ev": {"mean": 1.95, "standard_deviation": 0.12, "sites": 6}, "above_valence_edge_by_site_in_hse06_ev": [1.04, 0.57, 0.71, 0.86, 0.45, 0.8], "above_valence_edge_where_all_carriers_are_on_or_beside_the_defect_in_hse06_ev": {"mean": 0.74, "standard_deviation": 0.23, "sites": 5}, "above_valence_edge_in_r2scan_ev": {"mean": 0.09, "standard_deviation": 0.17, "sites": 6}, "notes_on_hse06": ["At 1 of the 6 sites a carrier lies mainly on the film's atoms beyond the defect's first neighbours at charge +1, in a trap that the film has anyway or that the defect made."]}, {"charges": "0/−1", "above_valence_edge_in_hse06_ev": {"mean": 3.73, "sites": 1}, "below_conduction_edge_in_hse06_ev": {"mean": -0.94, "sites": 1}, "above_valence_edge_by_site_in_hse06_ev": [null, null, null, 3.73, null, null], "above_valence_edge_in_r2scan_ev": {"mean": 2.65, "sites": 1}, "notes_on_hse06": ["At 5 of the 6 sites there is no value, as a carrier is spread over the cell at charge −1.", "At 1 of the 6 sites it lies above the conduction edge, so charge −1 is at best metastable.", "At 1 of the 6 sites a carrier lies mainly on the film's atoms beyond the defect's first neighbours at charge −1, in a trap that the film has anyway or that the defect made."]}, {"charges": "+2/0", "above_valence_edge_in_hse06_ev": {"mean": 1.55, "standard_deviation": 0.25, "sites": 6}, "below_conduction_edge_in_hse06_ev": {"mean": 1.14, "standard_deviation": 0.19, "sites": 6}, "above_valence_edge_by_site_in_hse06_ev": [1.66, 1.13, 1.75, 1.78, 1.42, 1.59], "above_valence_edge_in_r2scan_ev": {"mean": 0.62, "standard_deviation": 0.25, "sites": 6}}], "vertical_levels": [{"from_charge": "+1", "to_charge": "0", "above_valence_edge_in_hse06_ev": {"mean": 1.93, "standard_deviation": 0.19, "sites": 5}, "below_conduction_edge_in_hse06_ev": {"mean": 0.76, "standard_deviation": 0.14, "sites": 5}, "above_valence_edge_by_site_in_hse06_ev": [2.16, 1.84, null, 1.8, 1.73, 2.1], "notes_on_hse06": ["At 1 of the 6 sites there is no value, as a carrier lay away from the defect, the orbital nearest the gap wasn't the defect's, the changed state wasn't found on it, or a calculation failed. The mean leaves such sites out."]}, {"from_charge": "0", "to_charge": "+1", "above_valence_edge_in_hse06_ev": {"mean": 0.08, "standard_deviation": 0.02, "sites": 2}, "below_conduction_edge_in_hse06_ev": {"mean": 2.7, "standard_deviation": 0.01, "sites": 2}, "above_valence_edge_by_site_in_hse06_ev": [0.07, null, null, 0.09, null, null], "notes_on_hse06": ["At 4 of the 6 sites there is no value, as a carrier lay away from the defect, the orbital nearest the gap wasn't the defect's, the changed state wasn't found on it, or a calculation failed. The mean leaves such sites out."]}], "u_by_charge_in_hse06_ev": {"+1": {"mean": -1.54, "standard_deviation": 0.36, "sites": 5}}, "states_in_hse06": [{"charge": "+2", "sites_by_where_its_carriers_lie": {"on or beside the defect": 6}, "sites_where_it_is_the_lowest_of_the_charges_tried_somewhere_in_the_gap": 6, "sites_by_unpaired_electrons": {"0": 6}, "sites_with_a_new_bond_between_anions": {"O–S": 6}, "bonds_of_the_added_S": {"Zn": {"mean_number": 1.2, "mean_length_angstrom": 2.4}, "O": {"mean_number": 1.0, "mean_length_angstrom": 1.65}, "Ga": {"mean_number": 0.8, "mean_length_angstrom": 2.3}, "In": {"mean_number": 0.7, "mean_length_angstrom": 2.68}}, "formation_energy_in_r2scan_ev": {"mean": 1.22, "standard_deviation": 1.0, "sites": 6}}, {"charge": "+1", "sites_by_where_its_carriers_lie": {"on or beside the defect": 5, "some trapped elsewhere in the film": 1}, "sites_where_it_is_the_lowest_of_the_charges_tried_somewhere_in_the_gap": 0, "sites_by_unpaired_electrons": {"1": 6}, "sites_by_element_with_most_spin": {"S": 4, "O": 2}, "the_guests_spin_and_bonds_are_of": "the 5 of these sites with no carrier elsewhere", "spin_on_the_added_S_where_the_state_has_unpaired_electrons": {"mean": 0.54, "standard_deviation": 0.11, "sites": 5}, "bonds_of_the_added_S": {"Zn": {"mean_number": 1.8, "mean_length_angstrom": 2.39}, "Ga": {"mean_number": 1.0, "mean_length_angstrom": 2.34}, "In": {"mean_number": 0.8, "mean_length_angstrom": 2.62}}, "formation_energy_in_r2scan_ev": {"mean": 2.38, "standard_deviation": 0.78, "sites": 6}}, {"charge": "0", "sites_where_it_is_the_lowest_of_the_charges_tried_somewhere_in_the_gap": 6, "sites_by_unpaired_electrons": {"0": 6}, "bonds_of_the_added_S": {"Zn": {"mean_number": 2.0, "mean_length_angstrom": 2.36}, "Ga": {"mean_number": 1.2, "mean_length_angstrom": 2.28}, "In": {"mean_number": 0.7, "mean_length_angstrom": 2.47}}, "formation_energy_in_r2scan_ev": {"mean": 2.47, "standard_deviation": 0.68, "sites": 6}}, {"charge": "−1", "sites_by_where_its_carriers_lie": {"some spread over the cell": 5, "some trapped elsewhere in the film": 1}, "sites_where_it_is_the_lowest_of_the_charges_tried_somewhere_in_the_gap": 0, "sites_by_unpaired_electrons": {"1": 1}, "sites_by_element_with_most_spin": {"In": 1}, "spin_on_the_added_S_where_the_state_has_unpaired_electrons": {"mean": 0.01, "sites": 1}, "bonds_of_the_added_S": {"Zn": {"mean_number": 2.0, "mean_length_angstrom": 2.28}, "In": {"mean_number": 1.0, "mean_length_angstrom": 2.47}}, "formation_energy_in_r2scan_ev": {"mean": 4.36, "sites": 1}}], "film": {"cells": 6, "atoms_in_a_cell": {"Ga": 15, "In": 15, "O": 60, "Zn": 15}, "atoms_of_all_its_cells_by_number_of_bonds_in_r2scan": {"Ga": {"4": 48, "5": 37, "6": 5}, "In": {"5": 43, "6": 47}, "O": {"2": 1, "3": 147, "4": 210, "5": 2}, "Zn": {"3": 1, "4": 60, "5": 28, "6": 1}}, "density_in_r2scan_rvv10_g_per_cm3": 6.09, "static_dielectric_constant_in_r2scan": 12.78, "electronic_dielectric_constant_in_r2scan": 4.14, "gap_in_hse06_ev": 2.69, "gap_in_r2scan_ev": 1.5, "cells_found_to_trap_one_hole_stably_with_nothing_added_in_hse06": "6 of 6", "level_of_that_hole_above_valence_edge_in_hse06_ev": {"mean": 0.62, "standard_deviation": 0.11, "sites": 6}, "cells_found_to_trap_one_electron_stably_with_nothing_added_in_hse06": "0 of 6"}, "run_times": ["a batch of r²SCAN relaxations in our DFT code, 119 runs (105 atoms): 16 to 1,026 s each on 16 vCPUs (AMD EPYC).", "a batch of r²SCAN single points in our DFT code, 6 runs (105 atoms): 10 to 14 s each on 16 vCPUs (AMD EPYC).", "a batch of HSE06 relaxations in our DFT code, 44 runs (2 to 105 atoms): 22 to 1,249 s each on 16 vCPUs (AMD EPYC).", "a batch of HSE06 single points in our DFT code, 11 runs (105 atoms): 35 to 667 s each on 16 vCPUs (AMD EPYC)."]}